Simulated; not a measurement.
{"reaction": "SiH3(NMe2) + NH3 → SiH3(NH2) + HNMe2", "what": "Exchange of NMe2 in (dimethylamino)silane with NH3, in the gas", "ligands": {"NMe2": "dimethylamido", "NH2": "amido"}, "about": "Each species is calculated as one uncharged molecule in vacuum, in its lowest form found, whatever its form in a real solid, liquid or vapour. Molecules are chosen to fill series, and some have never been made.", "series": ["Exchange of X in SiH3X with NH3, in the gas", "Exchange of NMe2 in Si(NMe2)Z3 with NH3, in the gas", "Exchange of NMe2 in SiH3(NMe2) with a co-reactant, in the gas"], "method": {"program": "The DFT code, in Gaussian basis sets, with all electrons and scalar relativity (X2C).", "structures": "Shapes, conformers and spins were searched with the learned potential OrbMol-v2. The lowest few of each spin were then relaxed in PBE0-D3(BJ), which also gave the harmonic vibrations. That used x2c-TZVPPall on C and H, and the energies' basis on other atoms.", "energies": "Single points on those structures, each with a search for lower electronic states, in x2c-TZVPPall (quadruple zeta from K on) with added diffuse functions, and with no counterpoise correction. Open shells are unrestricted, and so is a singlet where that lowers it. Each species has the spin that is lowest in ωB97M-V, which is the main method. ωB97M(2) is a double hybrid.", "CCSD(T)": "On restricted Hartree–Fock orbitals, in x2c-TZVPPall, plus MP2's change on going to x2c-QZVPPall with added diffuse functions. Hf to Hg instead have cc-pwCVTZ-PP and cc-pwCVQZ-PP, with core potentials. The valence is correlated, with any shells just under it, and the rest is frozen. It isn't extrapolated to a complete basis.", "thermal_terms": "An ideal gas at 1 bar, of rigid rotors with PBE0-D3(BJ)'s unscaled harmonic vibrations. The entropy of modes under about 100 cm⁻¹ is damped by Grimme's formula. Only one conformer counts, so entropies and free energies of floppy molecules are rough. All the methods share these terms, and the spin–orbit shift.", "charges_and_bond_orders": "Intrinsic charges and spin populations come from the DFT code's own form of intrinsic atomic orbitals, and bond orders are Wiberg–Mayer indices in similar orbitals.", "spin_orbit_coupling": "Only degenerate radicals' first-order lowering is counted, from their PBE0 orbitals, or for a free atom from the DFT code's built-in PBE atom."}, "check_against_measurements": "This reaction counts as unchecked, as the check had too few cases like it. On 30 measured exchange enthalpies (nearly all the mean, per ligand, of replacing all of a centre's halides, methyls or hydrides with HF or water), ωB97M-V is off by a mean of 5 kJ/mol (11%), and passes the marks that were set beforehand.", "check_of_the_search": "Of 139 random reactions that were searched again, with 2.5 times the effort and other random starts, 0 of 263 species and 2 of 32 saddles came out over 4 kJ/mol lower. The largest fall in a barrier was 41 kJ/mol (13%). The reaction enthalpies moved by a mean of 0.1 kJ/mol (0.04%). That leaves out 1 whose repeat hadn't ended.", "products_less_reactants": {"enthalpy_at_298_K_kJ_per_mol": {"ωB97M-V": 3.6, "PBE0-D3(BJ)": 4.2, "r²SCAN-D4": 3.4, "ωB97M(2)": 4.4, "CCSD(T)": 4.6}, "agreement": "The 5 values leave its sign open, as at least one is within 4 kJ/mol of zero. They span 1 kJ/mol.", "its_parts_kJ_per_mol": {"ωB97M-V electronic energy": 2.7, "spin–orbit shift": 0.0, "PBE0-D3(BJ) zero-point energy": 3.2, "heating to 298 K": -2.2}, "PBE0-D3(BJ)_entropy_at_298_K_J_per_mol_K": 17, "ωB97M-V_Gibbs_energy_at_1_bar_kJ_per_mol": {"298 K": -1, "500 K": -5, "700 K": -8}, "D3(BJ)_dispersion's_part_of_PBE0's_value_kJ_per_mol": 4.4}, "barrier": {"path": "One step, in the reactant's spin, in which one molecule of the co-reactant binds to the centre, and passes a hydrogen to the leaving ligand's donor atom. No other mechanism was searched, and one may be faster. Any complex of the two reactants isn't calculated here. Where a Lewis acid meets a base such as NH3 or H2O, the barrier from their complex can be higher by 100 kJ/mol or more.", "search": "It's the lowest found in 16 tries with the learned potential OrbMol-v2, refined in PBE0-D3(BJ). Only the potential's own saddle, which lies close by, was followed downhill to both sides.", "check_against_measurements": "This kind of step is unchecked, as the check had no such case. A check on 9 measured activation energies (of β-hydride elimination from alkyls of B, Al and Ga, and of the decay of SiH4, Si2H6 and GeH4) missed its marks, as only 5 gave a saddle in PBE0. With ωB97M-V added for such saddles, 9 of the same cases give one, and ωB97M-V is off by a mean of 10 kJ/mol (6.3%), and most on Si2H6, whose saddle lies under its products. Its changes between like molecules are 83% off, and too few are clear for a verdict.", "from_the_separate_reactants_to_the_saddle_without_tunnelling": {"enthalpy_at_298_K_kJ_per_mol": {"ωB97M-V": 106.1, "PBE0-D3(BJ)": 92.1, "r²SCAN-D4": 91.2, "ωB97M(2)": 108.6, "CCSD(T)": 108.8}, "agreement": "The 5 values agree on its sign. They span 18 kJ/mol, or 17% of ωB97M-V's.", "its_parts_kJ_per_mol": {"ωB97M-V electronic energy": 112.5, "spin–orbit shift": 0.0, "PBE0-D3(BJ) zero-point energy": -0.5, "heating to 298 K": -5.9}, "PBE0-D3(BJ)_entropy_at_298_K_J_per_mol_K": -164, "ωB97M-V_Gibbs_energy_at_1_bar_kJ_per_mol": {"298 K": 155, "500 K": 189, "700 K": 221}, "D3(BJ)_dispersion's_part_of_PBE0's_value_kJ_per_mol": -10.3}, "saddle_in_PBE0-D3(BJ)": {"imaginary_wavenumber_cm⁻¹": 1276, "breaking": [{"bond": "N–H", "length_Å": 1.336, "order": 0.41}, {"bond": "Si–N", "length_Å": 1.901, "order": 0.59}], "forming": [{"bond": "N–H", "length_Å": 1.243, "order": 0.46}, {"bond": "Si–N", "length_Å": 2.03, "order": 0.42}], "moving_hydrogen's_intrinsic_charge_e": 0.31, "centre's_intrinsic_charge_e": 0.78, "atoms_Å": "Si 0.000 0.000 0.000; H -0.105 0.891 1.246; H -0.206 1.068 -1.024; H 1.360 -0.555 0.270; C -2.732 -0.227 0.596; N -1.509 -1.009 0.563; C -1.279 -1.729 1.803; H -2.653 0.592 1.320; H -3.581 -0.858 0.873; H -2.925 0.204 -0.388; H -0.414 -2.385 1.696; H -2.150 -2.339 2.058; H -1.083 -1.034 2.627; N -0.282 -1.413 -1.431; H -1.225 -1.586 -0.501; H 0.440 -2.113 -1.538; H -0.550 -1.093 -2.352"}}, "rates": {"method": "Transition-state theory for this one path, with no tunnelling or recrossing, for a free precursor molecule in 100 Pa of the co-reactant. It's capped where the step or its reverse would outrun the collisions of hard spheres 5 Å across. Where the two bind by over about 90 kJ/mol, most of the precursor can be held as their complex, and reacts more slowly than this. It's the forward rate alone, in the high-pressure limit, so a small molecule at a reactor's pressure can be far slower, and a surface far faster. The rates aren't checked against measurements, and an error of 10 kJ/mol changes one 8-fold at 300 °C. The methods share their entropies, whose error can be tenfold too, and isn't in the spread.", "200 °C": {"log10_of_the_rate_per_s": {"ωB97M-V": -10.3, "PBE0-D3(BJ)": -8.8, "r²SCAN-D4": -8.7, "ωB97M(2)": -10.6, "CCSD(T)": -10.6}, "spread_across_methods_in_powers_of_ten": 1.9, "in_ωB97M-V": {"set_by": "the saddle", "ΔH_kJ_per_mol": 106, "log10_of_the_prefactor_of_exp(−ΔH/RT)_per_s": 1.4}}, "300 °C": {"log10_of_the_rate_per_s": {"ωB97M-V": -8.2, "PBE0-D3(BJ)": -6.9, "r²SCAN-D4": -6.8, "ωB97M(2)": -8.4, "CCSD(T)": -8.4}, "spread_across_methods_in_powers_of_ten": 1.6, "in_ωB97M-V": {"set_by": "the saddle", "ΔH_kJ_per_mol": 107, "log10_of_the_prefactor_of_exp(−ΔH/RT)_per_s": 1.6}}, "400 °C": {"log10_of_the_rate_per_s": {"ωB97M-V": -6.7, "PBE0-D3(BJ)": -5.6, "r²SCAN-D4": -5.5, "ωB97M(2)": -6.9, "CCSD(T)": -6.9}, "spread_across_methods_in_powers_of_ten": 1.4, "in_ωB97M-V": {"set_by": "the saddle", "ΔH_kJ_per_mol": 108, "log10_of_the_prefactor_of_exp(−ΔH/RT)_per_s": 1.7}}}, "species": [{"species": "SiH3(NMe2)", "name": "(dimethylamino)silane", "formula": "C2H9NSi", "spin": "singlet", "starts_relaxed": {"by the learned potential": 16, "by DFT, until clearly higher": 1}, "in_PBE0-D3(BJ)": {"bonds_to_the_centre": [{"ligand": "H", "count": 2, "distances_Å": {"Si–H": 1.485}, "bond_order": 0.95, "relaxed_force_constant_N_per_m": 281, "ligand's_intrinsic_charge_e": -0.14}, {"ligand": "H", "count": 1, "distances_Å": {"Si–H": 1.497}, "bond_order": 0.89, "relaxed_force_constant_N_per_m": 265, "ligand's_intrinsic_charge_e": -0.17}, {"ligand": "NMe2", "count": 1, "distances_Å": {"Si–N": 1.717}, "bond_order": 0.89, "relaxed_force_constant_N_per_m": 412, "ligand's_intrinsic_charge_e": -0.34}], "angles_degrees": {"H–Si–H": [107, 111], "H–Si–N": [108, 115]}, "centre's_charge_e": {"intrinsic": 0.79, "Bader": 2.82}, "dipole_moment_D": 0.99, "highest_filled_level_eV": -6.41, "orbital_gap_eV": 6.18, "zero_point_energy_kJ_per_mol": 281.1, "entropy_at_298_K_J_per_mol_K": 327, "strongest_harmonic_infrared_bands_[cm⁻¹,km/mol]": [[968, 325], [2151, 180], [2220, 212], [2979, 172], [3036, 86]], "atoms_Å": "Si 0.000 0.000 0.000; H 1.005 0.355 1.035; H -0.252 1.139 -0.920; H 0.577 -1.113 -0.817; C -2.717 -0.408 0.069; N -1.474 -0.368 0.800; C -1.480 -1.180 1.992; H -3.546 -0.082 0.707; H -2.961 -1.416 -0.300; H -2.676 0.263 -0.791; H -0.539 -1.070 2.533; H -1.625 -2.249 1.778; H -2.289 -0.866 2.663"}}, {"species": "NH3", "name": "ammonia", "formula": "H3N", "smiles": "N", "spin": "singlet"}, {"species": "SiH3(NH2)", "name": "aminosilane", "formula": "H5NSi", "spin": "singlet", "starts_relaxed": {"by the learned potential": 24, "by DFT, until clearly higher": 3}, "in_PBE0-D3(BJ)": {"bonds_to_the_centre": [{"ligand": "H", "count": 3, "distances_Å": {"Si–H": 1.485}, "bond_order": 0.94, "relaxed_force_constant_N_per_m": 283, "ligand's_intrinsic_charge_e": -0.14}, {"ligand": "NH2", "count": 1, "distances_Å": {"Si–N": 1.721}, "bond_order": 0.92, "relaxed_force_constant_N_per_m": 386, "ligand's_intrinsic_charge_e": -0.36}], "angles_degrees": {"H–Si–H": [107, 111], "H–Si–N": [108, 116]}, "centre's_charge_e": {"intrinsic": 0.81, "Bader": 2.83}, "dipole_moment_D": 1.26, "highest_filled_level_eV": -7.46, "orbital_gap_eV": 7.09, "zero_point_energy_kJ_per_mol": 131.9, "entropy_at_298_K_J_per_mol_K": 264, "strongest_harmonic_infrared_bands_[cm⁻¹,km/mol]": [[393, 173], [920, 143], [978, 249], [2172, 169], [2226, 208]], "atoms_Å": "Si 0.000 0.000 0.000; H -0.467 -1.001 -0.991; H 0.239 1.310 -0.655; H -1.098 0.192 0.994; N 1.500 -0.551 0.638; H 2.062 0.069 1.198; H 1.583 -1.497 0.972"}}, {"species": "HNMe2", "name": "dimethylamine", "formula": "C2H7N", "smiles": "CNC", "spin": "singlet"}], "run_times": ["search over shapes, conformers and spins, with the learned potential OrbMol-v2, 4 runs (4 to 13 atoms): 11 to 56 s each on 4 vCPUs (AMD EPYC).", "PBE0-D3(BJ) relaxations and vibrations, in the DFT code, 4 runs (4 to 13 atoms): 7 to 25 s each on 4 vCPUs (AMD EPYC).", "single points in four functionals, with PBE0's charges and bond orders, in the DFT code, 4 runs (4 to 13 atoms): 15 to 33 s each on 4 vCPUs (AMD EPYC).", "CCSD(T) in a triple-zeta basis, and MP2 in a quadruple-zeta one, in the DFT code, 2 runs (13 to 17 atoms): 14 to 68 s each on 16 vCPUs (AMD EPYC).", "CCSD(T) in a triple-zeta basis, and MP2 in a quadruple-zeta one, in the DFT code, 2 runs (4 to 7 atoms): 3 to 10 s each on 4 vCPUs (AMD EPYC).", "CCSD(T) in a triple-zeta basis, and MP2 in a quadruple-zeta one, in the DFT code (10 atoms): 11 s on 8 vCPUs (AMD EPYC).", "search for the saddle point, with the learned potential OrbMol-v2 (17 atoms): 215 s on 4 vCPUs (AMD EPYC).", "PBE0-D3(BJ) saddle search and vibrations, in the DFT code (17 atoms): 59 s on 8 vCPUs (AMD EPYC).", "single points in four functionals, with PBE0's charges and bond orders, in the DFT code (17 atoms): 63 s on 8 vCPUs (AMD EPYC)."]}